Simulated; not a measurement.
{"material": "amorphous Al₀.₈Ga₀.₂O₁.₅ on GaN", "family": "amorphous insulators on GaN and silicon carbide", "design": {"channel": "GaN", "host": "Al", "guest": "Ga", "share": 0.2, "nitrogen": 0}, "what": "one periodic stack of amorphous Al₀.₈Ga₀.₂O₁.₅ and GaN(0001), with two interfaces", "formula": "Al40Ga130H18N120O84", "method": "Quenched from the melt with the learned potential PET-MAD, and partly relaxed in r²SCAN with the channel's inner planes held. The barriers use this stack's line-up, HSE06 edges for the channel, and dielectric-dependent PBE0 edges for the vibrating glass. The channel is two mirrored halves, whose backs are capped with hydrogen and face each other across a gap.", "check_against_measurements": {"summary": "Barriers for holes were compared with 18 photoemission values from three groups, mostly of simple oxides on GaN. A change of insulator within one group's values was 0.63 eV off, against 1.03 eV for predicting no change, but among the metal oxides alone it was hardly better than predicting no change. Barriers for electrons failed the same check (1.6 eV off, no better than no change), and oxynitrides, the interface's own dipole and the other properties are unchecked.", "properties": {"barrier for holes": {"bar": "missed, with an error in a change of 0.63 eV, where 0.5 was allowed and predicting no change gives 1.03", "least_change_taken_as_resolved": "0.65 eV"}}, "failed": {"barrier for electrons": "an error in a change of 1.63 eV, against a bar of 0.50 and 1.60 for predicting no change"}}, "known_limit": "Against 12 measured cases on GaN and SiC, ten of this method's conduction edges were within about 0.8 eV, as often high as low. MgO's was about 3 eV too low, and that of an oxide of Al and Ti 1.5 eV too high. So a change in the barrier for electrons between insulators was no better than predicting none.", "caveats": ["By our own rule, a cell is partly crystallised if its cations' strongest Bragg peak is over half a perfect crystal's. Glassy ones have 0.15 to 0.4 of it, and some lie between.", "The hybrid's gaps of these glasses can miss those of real films by about 2 eV either way. Silica's is 9.9 eV against a measured 8.9 (Afanas'ev and Stesmans, 2000), and MgO's barriers on GaN are 2.3 eV for holes and 0.1 for electrons, against a measured 1.2 and 2.8 (Supardan and colleagues, 2019)."], "against_photoemission": "This very pair wasn't compared. In the check's Al₂O₃ on GaN, the insulator's conduction edge over the channel's valence edge is 0.13 eV above the median of 3 series of measurements (whose values span 0.8 eV), and the barrier for holes is within 0.1 eV of the median of 2 series of measurements (whose values span 0.8 eV). This design may miss by another amount.", "quench_ps": 13.8, "partly_crystallised": false, "strongest_bragg_peak_of_the_cations": 0.167, "barriers_ev": {"electrons": 2.34, "holes": 1.107}, "r2scan_gap_at_one_k_point_ev": 1.63, "largest_force_left_ev_angstrom": 0.063, "structure_from_learned_potential": {"lattice_angstrom": [[9.567, 5.524, 0.0], [-9.567, 5.524, 0.0], [0.0, 0.0, 45.629]], "sites_fractional": [["Ga", 0.9965, 0.4922, 0.6161], ["Ga", 0.1722, 0.8324, 0.613], ["Ga", 0.0072, 0.0043, 0.6129], ["Ga", 0.1589, 0.3293, 0.6111], ["Ga", 0.3344, 0.6635, 0.6162], ["Ga", 0.3325, 0.1698, 0.6153], ["Ga", 0.5011, 0.5019, 0.6121], ["Ga", 0.6668, 0.8402, 0.6123], ["Ga", 0.4971, 0.999, 0.6153], ["Ga", 0.665, 0.3369, 0.6196], ["Ga", 0.8365, 0.6712, 0.6131], ["Ga", 0.8286, 0.165, 0.6161], ["N", 0.166, 0.6603, 0.6017], ["N", 0.3344, 0.0042, 0.6011], ["N", 0.1708, 0.1686, 0.5986], ["N", 0.3313, 0.4981, 0.601], ["N", 0.496, 0.8313, 0.6001], ["N", 0.5018, 0.3343, 0.6014], ["N", 0.6686, 0.6712, 0.6002], ["N", 0.8376, 0.003, 0.6008], ["N", 0.6632, 0.1699, 0.6027], ["N", 0.8318, 0.5003, 0.6028], ["N", 0.0043, 0.8338, 0.6], ["N", 0.9916, 0.3291, 0.5992], ["Ga", 0.1663, 0.6648, 0.5584], ["Ga", 0.334, 0.0012, 0.558], ["Ga", 0.1679, 0.1666, 0.5569], ["Ga", 0.333, 0.5004, 0.5577], ["Ga", 0.4987, 0.8329, 0.5577], ["Ga", 0.5008, 0.3325, 0.5583], ["Ga", 0.6674, 0.6678, 0.5573], ["Ga", 0.8345, 0.0015, 0.5578], ["Ga", 0.6665, 0.1678, 0.5591], ["Ga", 0.8327, 0.4988, 0.5589], ["Ga", 0.0007, 0.8335, 0.5574], ["Ga", 0.998, 0.3326, 0.5573], ["N", 0.0, 0.5, 0.544], ["N", 0.1667, 0.8333, 0.544], ["N", 0.0, 0.0, 0.544], ["N", 0.1667, 0.3333, 0.544], ["N", 0.3333, 0.6667, 0.544], ["N", 0.3333, 0.1667, 0.544], ["N", 0.5, 0.5, 0.544], ["N", 0.6667, 0.8333, 0.544], ["N", 0.5, 0.0, 0.544], ["N", 0.6667, 0.3333, 0.544], ["N", 0.8333, 0.6667, 0.544], ["N", 0.8333, 0.1667, 0.544], ["Ga", 0.0, 0.5, 0.5011], ["Ga", 0.1667, 0.8333, 0.5011], ["Ga", 0.0, 0.0, 0.5011], ["Ga", 0.1667, 0.3333, 0.5011], ["Ga", 0.3333, 0.6667, 0.5011], ["Ga", 0.3333, 0.1667, 0.5011], ["Ga", 0.5, 0.5, 0.5011], ["Ga", 0.6667, 0.8333, 0.5011], ["Ga", 0.5, 0.0, 0.5011], ["Ga", 0.6667, 0.3333, 0.5011], ["Ga", 0.8333, 0.6667, 0.5011], ["Ga", 0.8333, 0.1667, 0.5011], ["N", 0.1667, 0.6667, 0.487], ["N", 0.3333, 1.0, 0.487], ["N", 0.1667, 0.1667, 0.487], ["N", 0.3333, 0.5, 0.487], ["N", 0.5, 0.8333, 0.487], ["N", 0.5, 0.3333, 0.487], ["N", 0.6667, 0.6667, 0.487], ["N", 0.8333, 1.0, 0.487], ["N", 0.6667, 0.1667, 0.487], ["N", 0.8333, 0.5, 0.487], ["N", 0.0, 0.8333, 0.487], ["N", 1.0, 0.3333, 0.487], ["Ga", 0.1667, 0.6667, 0.4442], ["Ga", 0.3333, 1.0, 0.4442], ["Ga", 0.1667, 0.1667, 0.4442], ["Ga", 0.3333, 0.5, 0.4442], ["Ga", 0.5, 0.8333, 0.4442], ["Ga", 0.5, 0.3333, 0.4442], ["Ga", 0.6667, 0.6667, 0.4442], ["Ga", 0.8333, 1.0, 0.4442], ["Ga", 0.6667, 0.1667, 0.4442], ["Ga", 0.8333, 0.5, 0.4442], ["Ga", 0.0, 0.8333, 0.4442], ["Ga", 1.0, 0.3333, 0.4442], ["N", 0.0, 0.5, 0.4301], ["N", 0.1667, 0.8333, 0.4301], ["N", 0.0, 0.0, 0.4301], ["N", 0.1667, 0.3333, 0.4301], ["N", 0.3333, 0.6667, 0.4301], ["N", 0.3333, 0.1667, 0.4301], ["N", 0.5, 0.5, 0.4301], ["N", 0.6667, 0.8333, 0.4301], ["N", 0.5, 0.0, 0.4301], ["N", 0.6667, 0.3333, 0.4301], ["N", 0.8333, 0.6667, 0.4301], ["N", 0.8333, 0.1667, 0.4301], ["Ga", 0.0, 0.5, 0.3872], ["Ga", 0.1667, 0.8333, 0.3872], ["Ga", 0.0, 0.0, 0.3872], ["Ga", 0.1667, 0.3333, 0.3872], ["Ga", 0.3333, 0.6667, 0.3872], ["Ga", 0.3333, 0.1667, 0.3872], ["Ga", 0.5, 0.5, 0.3872], ["Ga", 0.6667, 0.8333, 0.3872], ["Ga", 0.5, 0.0, 0.3872], ["Ga", 0.6667, 0.3333, 0.3872], ["Ga", 0.8333, 0.6667, 0.3872], ["Ga", 0.8333, 0.1667, 0.3872], ["N", 0.1667, 0.6667, 0.3732], ["N", 0.3333, 1.0, 0.3732], ["N", 0.1667, 0.1667, 0.3732], ["N", 0.3333, 0.5, 0.3732], ["N", 0.5, 0.8333, 0.3732], ["N", 0.5, 0.3333, 0.3732], ["N", 0.6667, 0.6667, 0.3732], ["N", 0.8333, 1.0, 0.3732], ["N", 0.6667, 0.1667, 0.3732], ["N", 0.8333, 0.5, 0.3732], ["N", 0.0, 0.8333, 0.3732], ["N", 1.0, 0.3333, 0.3732], ["H", 0.3333, 1.0, 0.3508], ["H", 0.1667, 0.1667, 0.3508], ["H", 0.3333, 0.5, 0.3508], ["H", 0.5, 0.8333, 0.3508], ["H", 0.6667, 0.6667, 0.3508], ["H", 0.6667, 0.1667, 0.3508], ["H", 0.8333, 0.5, 0.3508], ["H", 0.0, 0.8333, 0.3508], ["H", 1.0, 0.3333, 0.3508], ["Ga", 0.0004, 0.4993, 0.0021], ["Ga", 0.1678, 0.831, 0.9995], ["Ga", 0.0023, 0.995, 0.0001], ["Ga", 0.1649, 0.33, 0.0023], ["Ga", 0.3385, 0.6616, 0.0], ["Ga", 0.3319, 0.1586, 0.9992], ["Ga", 0.4999, 0.4909, 0.0003], ["Ga", 0.6675, 0.8303, 0.9995], ["Ga", 0.5008, 0.9885, 0.0003], ["Ga", 0.6628, 0.3205, 0.9997], ["Ga", 0.8348, 0.6625, 0.9995], ["Ga", 0.8352, 0.1647, 0.0025], ["N", 0.1714, 0.6649, 0.0135], ["N", 0.3358, 0.9952, 0.0134], ["N", 0.1675, 0.1629, 0.0135], ["N", 0.3348, 0.4941, 0.0145], ["N", 0.5013, 0.8252, 0.0152], ["N", 0.4989, 0.3243, 0.0139], ["N", 0.6665, 0.6601, 0.0131], ["N", 0.8363, 0.9976, 0.014], ["N", 0.665, 0.1586, 0.015], ["N", 0.8281, 0.4926, 0.0133], ["N", 0.9999, 0.8278, 0.0148], ["N", 0.0005, 0.3327, 0.0155], ["Ga", 0.1682, 0.6674, 0.0567], ["Ga", 0.3338, 0.9993, 0.0565], ["Ga", 0.167, 0.1658, 0.0568], ["Ga", 0.3342, 0.5, 0.0572], ["Ga", 0.5005, 0.8325, 0.0572], ["Ga", 0.4998, 0.332, 0.0568], ["Ga", 0.6669, 0.6661, 0.0564], ["Ga", 0.8337, 0.9992, 0.0569], ["Ga", 0.6661, 0.1658, 0.0573], ["Ga", 0.8319, 0.4991, 0.0567], ["Ga", 0.9999, 0.8325, 0.057], ["Ga", 0.0001, 0.3334, 0.0579], ["N", 0.0, 0.5, 0.0709], ["N", 0.1667, 0.8333, 0.0709], ["N", 0.0, 0.0, 0.0709], ["N", 0.1667, 0.3333, 0.0709], ["N", 0.3333, 0.6667, 0.0709], ["N", 0.3333, 0.1667, 0.0709], ["N", 0.5, 0.5, 0.0709], ["N", 0.6667, 0.8333, 0.0709], ["N", 0.5, 0.0, 0.0709], ["N", 0.6667, 0.3333, 0.0709], ["N", 0.8333, 0.6667, 0.0709], ["N", 0.8333, 0.1667, 0.0709], ["Ga", 0.0, 0.5, 0.1138], ["Ga", 0.1667, 0.8333, 0.1138], ["Ga", 0.0, 0.0, 0.1138], ["Ga", 0.1667, 0.3333, 0.1138], ["Ga", 0.3333, 0.6667, 0.1138], ["Ga", 0.3333, 0.1667, 0.1138], ["Ga", 0.5, 0.5, 0.1138], ["Ga", 0.6667, 0.8333, 0.1138], ["Ga", 0.5, 0.0, 0.1138], ["Ga", 0.6667, 0.3333, 0.1138], ["Ga", 0.8333, 0.6667, 0.1138], ["Ga", 0.8333, 0.1667, 0.1138], ["N", 0.1667, 0.6667, 0.1279], ["N", 0.3333, 1.0, 0.1279], ["N", 0.1667, 0.1667, 0.1279], ["N", 0.3333, 0.5, 0.1279], ["N", 0.5, 0.8333, 0.1279], ["N", 0.5, 0.3333, 0.1279], ["N", 0.6667, 0.6667, 0.1279], ["N", 0.8333, 1.0, 0.1279], ["N", 0.6667, 0.1667, 0.1279], ["N", 0.8333, 0.5, 0.1279], ["N", 0.0, 0.8333, 0.1279], ["N", 1.0, 0.3333, 0.1279], ["Ga", 0.1667, 0.6667, 0.1708], ["Ga", 0.3333, 1.0, 0.1708], ["Ga", 0.1667, 0.1667, 0.1708], ["Ga", 0.3333, 0.5, 0.1708], ["Ga", 0.5, 0.8333, 0.1708], ["Ga", 0.5, 0.3333, 0.1708], ["Ga", 0.6667, 0.6667, 0.1708], ["Ga", 0.8333, 1.0, 0.1708], ["Ga", 0.6667, 0.1667, 0.1708], ["Ga", 0.8333, 0.5, 0.1708], ["Ga", 0.0, 0.8333, 0.1708], ["Ga", 1.0, 0.3333, 0.1708], ["N", 0.0, 0.5, 0.1848], ["N", 0.1667, 0.8333, 0.1848], ["N", 0.0, 0.0, 0.1848], ["N", 0.1667, 0.3333, 0.1848], ["N", 0.3333, 0.6667, 0.1848], ["N", 0.3333, 0.1667, 0.1848], ["N", 0.5, 0.5, 0.1848], ["N", 0.6667, 0.8333, 0.1848], ["N", 0.5, 0.0, 0.1848], ["N", 0.6667, 0.3333, 0.1848], ["N", 0.8333, 0.6667, 0.1848], ["N", 0.8333, 0.1667, 0.1848], ["Ga", 0.0, 0.5, 0.2277], ["Ga", 0.1667, 0.8333, 0.2277], ["Ga", 0.0, 0.0, 0.2277], ["Ga", 0.1667, 0.3333, 0.2277], ["Ga", 0.3333, 0.6667, 0.2277], ["Ga", 0.3333, 0.1667, 0.2277], ["Ga", 0.5, 0.5, 0.2277], ["Ga", 0.6667, 0.8333, 0.2277], ["Ga", 0.5, 0.0, 0.2277], ["Ga", 0.6667, 0.3333, 0.2277], ["Ga", 0.8333, 0.6667, 0.2277], ["Ga", 0.8333, 0.1667, 0.2277], ["N", 0.1667, 0.6667, 0.2417], ["N", 0.3333, 1.0, 0.2417], ["N", 0.1667, 0.1667, 0.2417], ["N", 0.3333, 0.5, 0.2417], ["N", 0.5, 0.8333, 0.2417], ["N", 0.5, 0.3333, 0.2417], ["N", 0.6667, 0.6667, 0.2417], ["N", 0.8333, 1.0, 0.2417], ["N", 0.6667, 0.1667, 0.2417], ["N", 0.8333, 0.5, 0.2417], ["N", 0.0, 0.8333, 0.2417], ["N", 1.0, 0.3333, 0.2417], ["H", 0.3333, 1.0, 0.2641], ["H", 0.1667, 0.1667, 0.2641], ["H", 0.3333, 0.5, 0.2641], ["H", 0.5, 0.8333, 0.2641], ["H", 0.6667, 0.6667, 0.2641], ["H", 0.6667, 0.1667, 0.2641], ["H", 0.8333, 0.5, 0.2641], ["H", 0.0, 0.8333, 0.2641], ["H", 1.0, 0.3333, 0.2641], ["O", 0.1397, 0.3305, 0.8533], ["Al", 0.6646, 0.1368, 0.9462], ["Ga", 0.4835, 0.3503, 0.7474], ["O", 0.0026, 0.9781, 0.9596], ["O", 0.1488, 0.0642, 0.7962], ["O", 0.3262, 0.1504, 0.9576], ["O", 0.2993, 0.4311, 0.9069], ["O", 0.0573, 0.2431, 0.8023], ["O", 0.2955, 0.3135, 0.7459], ["O", 0.5495, 0.3738, 0.7864], ["O", 0.9375, 0.1089, 0.8792], ["O", 0.0166, 0.1367, 0.6949], ["Al", 0.6751, 0.5548, 0.7889], ["O", 0.8094, 0.7883, 0.7894], ["Ga", 0.1917, 0.5868, 0.7741], ["O", 0.8602, 0.8142, 0.8567], ["O", 0.5704, 0.6182, 0.8068], ["Al", 0.8792, 0.1508, 0.7918], ["O", 0.1562, 0.8358, 0.9596], ["Al", 0.2335, 0.8021, 0.8948], ["Al", 0.9666, 0.4814, 0.8879], ["O", 0.6614, 0.8384, 0.6535], ["O", 0.8888, 0.5278, 0.7035], ["Al", 0.6459, 0.7032, 0.7335], ["O", 0.8553, 0.8479, 0.9089], ["Ga", 0.3981, 0.4955, 0.8235], ["O", 0.6911, 0.8333, 0.9599], ["Al", 0.7035, 0.2379, 0.8295], ["Al", 0.2116, 0.1395, 0.7613], ["Al", 0.7154, 0.7579, 0.8832], ["O", 0.0718, 0.386, 0.7004], ["Al", 0.3129, 0.7987, 0.6754], ["Al", 0.4835, 0.2967, 0.9425], ["O", 0.158, 0.6837, 0.7001], ["O", 0.7487, 0.9798, 0.806], ["Al", 0.1849, 0.9663, 0.8221], ["Ga", 0.0165, 0.6747, 0.9428], ["O", 0.5985, 0.1777, 0.7983], ["O", 0.9927, 0.7186, 0.7562], ["O", 0.1345, 0.4279, 0.7559], ["O", 0.3202, 0.3872, 0.689], ["Al", 0.1629, 0.1805, 0.6702], ["O", 0.4794, 0.9567, 0.6544], ["O", 0.973, 0.4356, 0.6547], ["O", 0.0663, 0.0072, 0.6515], ["O", 0.3323, 0.2099, 0.656], ["O", 0.1536, 0.9126, 0.9027], ["O", 0.9955, 0.5096, 0.9611], ["Al", 0.6304, 0.7971, 0.7931], ["O", 0.5509, 0.3645, 0.709], ["O", 0.1352, 0.0441, 0.8505], ["O", 0.6908, 0.0856, 0.9135], ["Al", 0.2221, 0.4147, 0.7263], ["O", 0.3556, 0.3118, 0.8253], ["O", 0.3001, 0.7653, 0.7637], ["Al", 0.763, 0.0619, 0.8833], ["Al", 0.4573, 0.555, 0.89], ["O", 0.5048, 0.3175, 0.9061], ["O", 0.5874, 0.6616, 0.6975], ["Al", 0.056, 0.3948, 0.8233], ["O", 0.0308, 0.842, 0.703], ["O", 0.466, 0.438, 0.9603], ["O", 0.8465, 0.1202, 0.7538], ["Al", 0.6358, 0.4066, 0.8804], ["O", 0.6182, 0.5644, 0.8775], ["Al", 0.8781, 0.7624, 0.8227], ["O", 0.3731, 0.8212, 0.9149], ["Al", 0.7141, 0.3757, 0.6973], ["O", 0.542, 0.9723, 0.9617], ["O", 0.104, 0.2731, 0.6485], ["O", 0.3331, 0.6549, 0.6581], ["O", 0.6793, 0.1043, 0.8536], ["O", 0.3751, 0.1387, 0.7571], ["O", 0.1549, 0.3593, 0.962], ["Al", 0.3447, 0.698, 0.8391], ["O", 0.8373, 0.209, 0.9628], ["O", 0.3621, 0.0461, 0.8131], ["Ga", 0.1697, 0.024, 0.9351], ["Al", 0.9692, 0.2528, 0.6737], ["Al", 0.4336, 0.7979, 0.7387], ["Al", 0.0337, 0.5127, 0.689], ["Al", 0.9823, 0.6004, 0.8219], ["O", 0.8142, 0.845, 0.7299], ["O", 0.6062, 0.3149, 0.845], ["O", 0.3506, 0.5983, 0.7208], ["O", 0.8642, 0.2753, 0.8151], ["O", 0.0157, 0.362, 0.906], ["O", 0.4571, 0.8537, 0.7008], ["Ga", 0.0122, 0.9759, 0.883], ["Al", 0.6964, 0.1012, 0.7342], ["O", 0.5294, 0.5297, 0.6529], ["O", 0.8012, 0.1378, 0.6564], ["O", 0.2618, 0.5473, 0.813], ["O", 0.1737, 0.8216, 0.6538], ["O", 0.1331, 0.1375, 0.9091], ["Ga", 0.1553, 0.1965, 0.8282], ["Al", 0.4708, 0.3618, 0.6745], ["O", 0.4972, 0.8142, 0.8179], ["O", 0.0693, 0.6431, 0.9067], ["O", 0.2628, 0.7723, 0.8577], ["O", 0.5338, 0.9943, 0.7521], ["Al", 0.4979, 0.808, 0.9354], ["Al", 0.6374, 0.9474, 0.8367], ["Al", 0.8999, 0.034, 0.7242], ["O", 0.8101, 0.5783, 0.8153], ["O", 0.0062, 0.4996, 0.8503], ["Al", 0.4785, 0.2463, 0.8155], ["O", 0.5654, 0.7696, 0.7569], ["O", 0.7953, 0.4327, 0.8922], ["O", 0.0387, 0.5253, 0.7972], ["Al", 0.02, 0.6982, 0.7197], ["O", 0.3846, 0.6563, 0.9605], ["O", 0.6386, 0.3573, 0.66], ["Al", 0.0296, 0.8455, 0.6664], ["Al", 0.4532, 0.0537, 0.7774], ["Ga", 0.9432, 0.8496, 0.7566], ["O", 0.0524, 0.7882, 0.8213], ["Ga", 0.9958, 0.3532, 0.9457], ["Al", 0.8405, 0.835, 0.9462], ["O", 0.0458, 0.0371, 0.7455], ["O", 0.6165, 0.2662, 0.9595], ["O", 0.8468, 0.7202, 0.6539], ["O", 0.8568, 0.6836, 0.9579], ["O", 0.6432, 0.5613, 0.7507], ["Al", 0.1055, 0.2696, 0.8908], ["Al", 0.6248, 0.9607, 0.6754], ["Al", 0.4018, 0.5785, 0.6854], ["Ga", 0.3312, 0.4796, 0.9453], ["O", 0.4081, 0.5972, 0.8572], ["Al", 0.6815, 0.6967, 0.6651], ["O", 0.6743, 0.8856, 0.8688], ["O", 0.7186, 0.2431, 0.7148], ["O", 0.7322, 0.0064, 0.7069], ["O", 0.553, 0.7061, 0.9116]]}, "structure_after_r2scan": {"lattice_angstrom": [[9.567, 5.524, 0.0], [-9.567, 5.524, 0.0], [0.0, 0.0, 45.629]], "sites_fractional": [["Ga", 0.9968, 0.4941, 0.616], ["Ga", 0.172, 0.8336, 0.6136], ["Ga", 0.0082, 0.0067, 0.6136], ["Ga", 0.1588, 0.3304, 0.6111], ["Ga", 0.3348, 0.6648, 0.6169], ["Ga", 0.3327, 0.1697, 0.615], ["Ga", 0.5025, 0.5032, 0.6121], ["Ga", 0.6677, 0.842, 0.6127], ["Ga", 0.4972, 0.9994, 0.6153], ["Ga", 0.6649, 0.3376, 0.6195], ["Ga", 0.8363, 0.6733, 0.6138], ["Ga", 0.8294, 0.1667, 0.616], ["N", 0.1669, 0.6622, 0.6019], ["N", 0.3343, 0.0039, 0.601], ["N", 0.1711, 0.1698, 0.5985], ["N", 0.3318, 0.4995, 0.6012], ["N", 0.4966, 0.8317, 0.6002], ["N", 0.5022, 0.3353, 0.6011], ["N", 0.6696, 0.6734, 0.6001], ["N", 0.8385, 0.0046, 0.6008], ["N", 0.6633, 0.1705, 0.6025], ["N", 0.8317, 0.5022, 0.6029], ["N", 0.0045, 0.8353, 0.6003], ["N", 0.992, 0.3311, 0.599], ["Ga", 0.1666, 0.6652, 0.5587], ["Ga", 0.3339, 0.0011, 0.5582], ["Ga", 0.1677, 0.1667, 0.557], ["Ga", 0.333, 0.5006, 0.558], ["Ga", 0.4988, 0.8328, 0.5579], ["Ga", 0.5008, 0.3326, 0.5584], ["Ga", 0.6677, 0.6681, 0.5575], ["Ga", 0.8348, 0.0016, 0.558], ["Ga", 0.6663, 0.1679, 0.5592], ["Ga", 0.8326, 0.4993, 0.5591], ["Ga", 0.0007, 0.8337, 0.5578], ["Ga", 0.9979, 0.3328, 0.5574], ["N", 0.0, 0.5, 0.544], ["N", 0.1667, 0.8333, 0.544], ["N", 0.0, 0.0, 0.544], ["N", 0.1667, 0.3333, 0.544], ["N", 0.3333, 0.6667, 0.544], ["N", 0.3333, 0.1667, 0.544], ["N", 0.5, 0.5, 0.544], ["N", 0.6667, 0.8333, 0.544], ["N", 0.5, 0.0, 0.544], ["N", 0.6667, 0.3333, 0.544], ["N", 0.8333, 0.6667, 0.544], ["N", 0.8333, 0.1667, 0.544], ["Ga", 0.0, 0.5, 0.5011], ["Ga", 0.1667, 0.8333, 0.5011], ["Ga", 0.0, 0.0, 0.5011], ["Ga", 0.1667, 0.3333, 0.5011], ["Ga", 0.3333, 0.6667, 0.5011], ["Ga", 0.3333, 0.1667, 0.5011], ["Ga", 0.5, 0.5, 0.5011], ["Ga", 0.6667, 0.8333, 0.5011], ["Ga", 0.5, 0.0, 0.5011], ["Ga", 0.6667, 0.3333, 0.5011], ["Ga", 0.8333, 0.6667, 0.5011], ["Ga", 0.8333, 0.1667, 0.5011], ["N", 0.1667, 0.6667, 0.487], ["N", 0.3333, 1.0, 0.487], ["N", 0.1667, 0.1667, 0.487], ["N", 0.3333, 0.5, 0.487], ["N", 0.5, 0.8333, 0.487], ["N", 0.5, 0.3333, 0.487], ["N", 0.6667, 0.6667, 0.487], ["N", 0.8333, 1.0, 0.487], ["N", 0.6667, 0.1667, 0.487], ["N", 0.8333, 0.5, 0.487], ["N", 0.0, 0.8333, 0.487], ["N", 1.0, 0.3333, 0.487], ["Ga", 0.1667, 0.6667, 0.4442], ["Ga", 0.3333, 1.0, 0.4442], ["Ga", 0.1667, 0.1667, 0.4442], ["Ga", 0.3333, 0.5, 0.4442], ["Ga", 0.5, 0.8333, 0.4442], ["Ga", 0.5, 0.3333, 0.4442], ["Ga", 0.6667, 0.6667, 0.4442], ["Ga", 0.8333, 1.0, 0.4442], ["Ga", 0.6667, 0.1667, 0.4442], ["Ga", 0.8333, 0.5, 0.4442], ["Ga", 0.0, 0.8333, 0.4442], ["Ga", 1.0, 0.3333, 0.4442], ["N", 0.0, 0.5, 0.4301], ["N", 0.1667, 0.8333, 0.4301], ["N", 0.0, 0.0, 0.4301], ["N", 0.1667, 0.3333, 0.4301], ["N", 0.3333, 0.6667, 0.4301], ["N", 0.3333, 0.1667, 0.4301], ["N", 0.5, 0.5, 0.4301], ["N", 0.6667, 0.8333, 0.4301], ["N", 0.5, 0.0, 0.4301], ["N", 0.6667, 0.3333, 0.4301], ["N", 0.8333, 0.6667, 0.4301], ["N", 0.8333, 0.1667, 0.4301], ["Ga", 0.0, 0.5, 0.3872], ["Ga", 0.1667, 0.8333, 0.3872], ["Ga", 0.0, 0.0, 0.3872], ["Ga", 0.1667, 0.3333, 0.3872], ["Ga", 0.3333, 0.6667, 0.3872], ["Ga", 0.3333, 0.1667, 0.3872], ["Ga", 0.5, 0.5, 0.3872], ["Ga", 0.6667, 0.8333, 0.3872], ["Ga", 0.5, 0.0, 0.3872], ["Ga", 0.6667, 0.3333, 0.3872], ["Ga", 0.8333, 0.6667, 0.3872], ["Ga", 0.8333, 0.1667, 0.3872], ["N", 0.1667, 0.6667, 0.3732], ["N", 0.3333, 1.0, 0.3732], ["N", 0.1667, 0.1667, 0.3732], ["N", 0.3333, 0.5, 0.3732], ["N", 0.5, 0.8333, 0.3732], ["N", 0.5, 0.3333, 0.3732], ["N", 0.6667, 0.6667, 0.3732], ["N", 0.8333, 1.0, 0.3732], ["N", 0.6667, 0.1667, 0.3732], ["N", 0.8333, 0.5, 0.3732], ["N", 0.0, 0.8333, 0.3732], ["N", 1.0, 0.3333, 0.3732], ["H", 0.3333, 1.0, 0.3508], ["H", 0.1667, 0.1667, 0.3508], ["H", 0.3333, 0.5, 0.3508], ["H", 0.5, 0.8333, 0.3508], ["H", 0.6667, 0.6667, 0.3508], ["H", 0.6667, 0.1667, 0.3508], ["H", 0.8333, 0.5, 0.3508], ["H", 0.0, 0.8333, 0.3508], ["H", 1.0, 0.3333, 0.3508], ["Ga", 0.9997, 0.5034, 0.0019], ["Ga", 0.1668, 0.8339, 0.9998], ["Ga", 0.0019, 0.9991, 0.9999], ["Ga", 0.1636, 0.3341, 0.0018], ["Ga", 0.3366, 0.6668, 0.0002], ["Ga", 0.3306, 0.1623, 0.9988], ["Ga", 0.4985, 0.4955, 0.0005], ["Ga", 0.6686, 0.8335, 1.0], ["Ga", 0.5002, 0.9921, 0.9999], ["Ga", 0.6616, 0.3259, 0.0001], ["Ga", 0.834, 0.6675, 0.9991], ["Ga", 0.8344, 0.1683, 0.0023], ["N", 0.17, 0.6677, 0.0142], ["N", 0.3359, 0.9997, 0.0132], ["N", 0.1673, 0.1673, 0.0134], ["N", 0.3336, 0.4987, 0.0143], ["N", 0.5015, 0.8297, 0.015], ["N", 0.497, 0.3282, 0.014], ["N", 0.6656, 0.6623, 0.0135], ["N", 0.8372, 0.0028, 0.0144], ["N", 0.664, 0.1626, 0.0147], ["N", 0.8277, 0.4972, 0.0133], ["N", 0.9989, 0.832, 0.0148], ["N", 0.9995, 0.3363, 0.0154], ["Ga", 0.1679, 0.6674, 0.0568], ["Ga", 0.3339, 0.0001, 0.0563], ["Ga", 0.1668, 0.1663, 0.0566], ["Ga", 0.3338, 0.5004, 0.057], ["Ga", 0.5004, 0.833, 0.0571], ["Ga", 0.4994, 0.3324, 0.0567], ["Ga", 0.6669, 0.6661, 0.0564], ["Ga", 0.8341, 0.0002, 0.0569], ["Ga", 0.6658, 0.166, 0.0571], ["Ga", 0.8319, 0.4999, 0.0566], ["Ga", 0.9997, 0.833, 0.0569], ["Ga", 1.0, 0.3338, 0.0577], ["N", 0.0, 0.5, 0.0709], ["N", 0.1667, 0.8333, 0.0709], ["N", 0.0, 0.0, 0.0709], ["N", 0.1667, 0.3333, 0.0709], ["N", 0.3333, 0.6667, 0.0709], ["N", 0.3333, 0.1667, 0.0709], ["N", 0.5, 0.5, 0.0709], ["N", 0.6667, 0.8333, 0.0709], ["N", 0.5, 0.0, 0.0709], ["N", 0.6667, 0.3333, 0.0709], ["N", 0.8333, 0.6667, 0.0709], ["N", 0.8333, 0.1667, 0.0709], ["Ga", 0.0, 0.5, 0.1138], ["Ga", 0.1667, 0.8333, 0.1138], ["Ga", 0.0, 0.0, 0.1138], ["Ga", 0.1667, 0.3333, 0.1138], ["Ga", 0.3333, 0.6667, 0.1138], ["Ga", 0.3333, 0.1667, 0.1138], ["Ga", 0.5, 0.5, 0.1138], ["Ga", 0.6667, 0.8333, 0.1138], ["Ga", 0.5, 0.0, 0.1138], ["Ga", 0.6667, 0.3333, 0.1138], ["Ga", 0.8333, 0.6667, 0.1138], ["Ga", 0.8333, 0.1667, 0.1138], ["N", 0.1667, 0.6667, 0.1279], ["N", 0.3333, 1.0, 0.1279], ["N", 0.1667, 0.1667, 0.1279], ["N", 0.3333, 0.5, 0.1279], ["N", 0.5, 0.8333, 0.1279], ["N", 0.5, 0.3333, 0.1279], ["N", 0.6667, 0.6667, 0.1279], ["N", 0.8333, 1.0, 0.1279], ["N", 0.6667, 0.1667, 0.1279], ["N", 0.8333, 0.5, 0.1279], ["N", 0.0, 0.8333, 0.1279], ["N", 1.0, 0.3333, 0.1279], ["Ga", 0.1667, 0.6667, 0.1708], ["Ga", 0.3333, 1.0, 0.1708], ["Ga", 0.1667, 0.1667, 0.1708], ["Ga", 0.3333, 0.5, 0.1708], ["Ga", 0.5, 0.8333, 0.1708], ["Ga", 0.5, 0.3333, 0.1708], ["Ga", 0.6667, 0.6667, 0.1708], ["Ga", 0.8333, 1.0, 0.1708], ["Ga", 0.6667, 0.1667, 0.1708], ["Ga", 0.8333, 0.5, 0.1708], ["Ga", 0.0, 0.8333, 0.1708], ["Ga", 1.0, 0.3333, 0.1708], ["N", 0.0, 0.5, 0.1848], ["N", 0.1667, 0.8333, 0.1848], ["N", 0.0, 0.0, 0.1848], ["N", 0.1667, 0.3333, 0.1848], ["N", 0.3333, 0.6667, 0.1848], ["N", 0.3333, 0.1667, 0.1848], ["N", 0.5, 0.5, 0.1848], ["N", 0.6667, 0.8333, 0.1848], ["N", 0.5, 0.0, 0.1848], ["N", 0.6667, 0.3333, 0.1848], ["N", 0.8333, 0.6667, 0.1848], ["N", 0.8333, 0.1667, 0.1848], ["Ga", 0.0, 0.5, 0.2277], ["Ga", 0.1667, 0.8333, 0.2277], ["Ga", 0.0, 0.0, 0.2277], ["Ga", 0.1667, 0.3333, 0.2277], ["Ga", 0.3333, 0.6667, 0.2277], ["Ga", 0.3333, 0.1667, 0.2277], ["Ga", 0.5, 0.5, 0.2277], ["Ga", 0.6667, 0.8333, 0.2277], ["Ga", 0.5, 0.0, 0.2277], ["Ga", 0.6667, 0.3333, 0.2277], ["Ga", 0.8333, 0.6667, 0.2277], ["Ga", 0.8333, 0.1667, 0.2277], ["N", 0.1667, 0.6667, 0.2417], ["N", 0.3333, 1.0, 0.2417], ["N", 0.1667, 0.1667, 0.2417], ["N", 0.3333, 0.5, 0.2417], ["N", 0.5, 0.8333, 0.2417], ["N", 0.5, 0.3333, 0.2417], ["N", 0.6667, 0.6667, 0.2417], ["N", 0.8333, 1.0, 0.2417], ["N", 0.6667, 0.1667, 0.2417], ["N", 0.8333, 0.5, 0.2417], ["N", 0.0, 0.8333, 0.2417], ["N", 1.0, 0.3333, 0.2417], ["H", 0.3333, 1.0, 0.2641], ["H", 0.1667, 0.1667, 0.2641], ["H", 0.3333, 0.5, 0.2641], ["H", 0.5, 0.8333, 0.2641], ["H", 0.6667, 0.6667, 0.2641], ["H", 0.6667, 0.1667, 0.2641], ["H", 0.8333, 0.5, 0.2641], ["H", 0.0, 0.8333, 0.2641], ["H", 1.0, 0.3333, 0.2641], ["O", 0.1328, 0.3561, 0.8528], ["Al", 0.6617, 0.1488, 0.9466], ["Ga", 0.4732, 0.3702, 0.7469], ["O", 0.0067, 0.9879, 0.9593], ["O", 0.1481, 0.091, 0.7969], ["O", 0.3234, 0.1627, 0.9571], ["O", 0.2943, 0.4526, 0.9065], ["O", 0.0547, 0.2676, 0.802], ["O", 0.2787, 0.3249, 0.7459], ["O", 0.5329, 0.3942, 0.7869], ["O", 0.9293, 0.1308, 0.878], ["O", 0.0146, 0.1406, 0.6948], ["Al", 0.6634, 0.5741, 0.789], ["O", 0.8004, 0.8061, 0.7879], ["Ga", 0.1839, 0.611, 0.7743], ["O", 0.8491, 0.8386, 0.8556], ["O", 0.5638, 0.6423, 0.8072], ["Al", 0.8771, 0.1714, 0.7918], ["O", 0.1602, 0.8354, 0.9606], ["Al", 0.223, 0.8239, 0.8937], ["Al", 0.9575, 0.5009, 0.8883], ["O", 0.664, 0.8448, 0.6537], ["O", 0.8851, 0.5368, 0.7026], ["Al", 0.6316, 0.7173, 0.7328], ["O", 0.85, 0.867, 0.9085], ["Ga", 0.392, 0.5209, 0.8242], ["O", 0.7004, 0.84, 0.9615], ["Al", 0.7012, 0.265, 0.8293], ["Al", 0.2028, 0.1519, 0.7612], ["Al", 0.7083, 0.7819, 0.883], ["O", 0.0628, 0.3864, 0.701], ["Al", 0.3097, 0.7983, 0.6766], ["Al", 0.4817, 0.3089, 0.9424], ["O", 0.153, 0.6844, 0.7006], ["O", 0.7452, 0.0005, 0.8062], ["Al", 0.1804, 0.9904, 0.8228], ["Ga", 0.0183, 0.6835, 0.9434], ["O", 0.5957, 0.2091, 0.7984], ["O", 0.9803, 0.7204, 0.756], ["O", 0.1104, 0.4479, 0.7568], ["O", 0.3179, 0.379, 0.6851], ["Al", 0.1701, 0.1929, 0.6709], ["O", 0.48, 0.9576, 0.6543], ["O", 0.9739, 0.4396, 0.6545], ["O", 0.0678, 0.0132, 0.652], ["O", 0.3342, 0.2061, 0.6552], ["O", 0.1472, 0.9344, 0.9027], ["O", 0.9934, 0.5158, 0.9612], ["Al", 0.6266, 0.8195, 0.7928], ["O", 0.5483, 0.3766, 0.7089], ["O", 0.1299, 0.0688, 0.851], ["O", 0.6917, 0.1239, 0.9122], ["Al", 0.1992, 0.4225, 0.7296], ["O", 0.3523, 0.3386, 0.8278], ["O", 0.293, 0.7879, 0.7629], ["Al", 0.7561, 0.0874, 0.8826], ["Al", 0.4493, 0.5816, 0.8899], ["O", 0.4982, 0.3313, 0.906], ["O", 0.5765, 0.6652, 0.6969], ["Al", 0.049, 0.4184, 0.8229], ["O", 0.0328, 0.8504, 0.7038], ["O", 0.4629, 0.4489, 0.9603], ["O", 0.8453, 0.1336, 0.7538], ["Al", 0.6298, 0.4301, 0.8812], ["O", 0.6094, 0.5872, 0.8783], ["Al", 0.8696, 0.7863, 0.8218], ["O", 0.3625, 0.8437, 0.9137], ["Al", 0.7107, 0.3866, 0.6973], ["O", 0.5405, 0.9792, 0.9607], ["O", 0.0997, 0.2733, 0.6482], ["O", 0.3319, 0.656, 0.6587], ["O", 0.6738, 0.1286, 0.8528], ["O", 0.3681, 0.157, 0.7562], ["O", 0.1515, 0.3667, 0.9617], ["Al", 0.3377, 0.7245, 0.8384], ["O", 0.8342, 0.2144, 0.9629], ["O", 0.3589, 0.0727, 0.8136], ["Ga", 0.167, 0.0532, 0.9331], ["Al", 0.9672, 0.2544, 0.6736], ["Al", 0.438, 0.8387, 0.7409], ["Al", 0.027, 0.5148, 0.6892], ["Al", 0.9738, 0.6243, 0.8226], ["O", 0.8049, 0.8516, 0.7279], ["O", 0.6047, 0.3415, 0.8457], ["O", 0.3387, 0.587, 0.7205], ["O", 0.8594, 0.2965, 0.8143], ["O", 0.0082, 0.381, 0.9058], ["O", 0.4515, 0.8638, 0.7023], ["Ga", 0.0004, 0.9978, 0.8822], ["Al", 0.6984, 0.119, 0.7342], ["O", 0.5358, 0.5321, 0.6523], ["O", 0.7992, 0.1409, 0.6562], ["O", 0.2576, 0.5723, 0.8126], ["O", 0.1726, 0.8242, 0.6543], ["O", 0.1229, 0.1619, 0.9089], ["Ga", 0.1521, 0.2217, 0.8281], ["Al", 0.471, 0.3614, 0.6732], ["O", 0.4913, 0.8398, 0.8173], ["O", 0.0662, 0.6623, 0.9062], ["O", 0.2524, 0.7971, 0.8564], ["O", 0.5347, 0.0229, 0.7531], ["Al", 0.4752, 0.8184, 0.9346], ["Al", 0.6319, 0.9708, 0.8364], ["Al", 0.8958, 0.0424, 0.7241], ["O", 0.8014, 0.6012, 0.8152], ["O", 0.992, 0.5176, 0.8506], ["Al", 0.4729, 0.2727, 0.8169], ["O", 0.5609, 0.7936, 0.7564], ["O", 0.79, 0.4624, 0.8937], ["O", 0.0351, 0.5531, 0.7984], ["Al", 0.0174, 0.7033, 0.7199], ["O", 0.3736, 0.6665, 0.9601], ["O", 0.637, 0.3575, 0.6597], ["Al", 0.0304, 0.8524, 0.6672], ["Al", 0.4526, 0.0854, 0.7779], ["Ga", 0.9322, 0.8521, 0.7546], ["O", 0.0438, 0.8128, 0.8212], ["Ga", 0.9912, 0.3599, 0.9453], ["Al", 0.8442, 0.8443, 0.9458], ["O", 0.037, 0.0418, 0.7461], ["O", 0.6122, 0.2753, 0.9599], ["O", 0.8462, 0.7262, 0.6545], ["O", 0.8587, 0.6929, 0.9577], ["O", 0.6275, 0.5766, 0.7508], ["Al", 0.0968, 0.2916, 0.8896], ["Al", 0.6267, 0.969, 0.675], ["Al", 0.3904, 0.5681, 0.6859], ["Ga", 0.3275, 0.4899, 0.9452], ["O", 0.4014, 0.6263, 0.8574], ["Al", 0.6787, 0.7002, 0.6658], ["O", 0.6651, 0.9096, 0.8692], ["O", 0.7204, 0.2573, 0.7144], ["O", 0.7281, 0.0185, 0.7073], ["O", 0.5444, 0.7304, 0.9121]]}, "definitions": "The barrier for holes is the channel's valence edge less the insulator's, and that for electrons is the insulator's conduction edge less the channel's. By our own rule, the glass's valence edge passes over one filled level for every 20 anions, which in oxides usually puts it 0.2 to 0.7 eV under the highest, and with nitrogen can put it further. Its conduction edge passes over up to as many empty levels that are spread over fewer than ten atoms.", "run_times": ["r²SCAN and HSE06 on the channel's crystal (4 atoms): 11 s on 16 vCPUs (Intel Xeon).", "melt, quench and vibrations of the glass with PET-MAD, 6 runs (125 atoms): 2,874 to 4,564 s each on 4 vCPUs (AMD EPYC).", "r²SCAN relaxation of the glass in the DFT code, 6 runs (125 atoms): 117 to 201 s each on 16 vCPUs (AMD EPYC).", "levels of the glass in the DFT code, once with HSE06 and twice with dielectric-dependent PBE0, 6 runs (125 atoms): 174 to 413 s each on 16 vCPUs (AMD EPYC, Intel Xeon).", "melt and quench of the insulator on the channel with PET-MAD, 10 runs (302 atoms): 736 to 3,460 s each on 16 vCPUs (AMD EPYC, Intel Xeon).", "r²SCAN relaxation of the stack in the DFT code, 10 runs (392 atoms): 294 to 611 s each on 16 vCPUs (AMD EPYC, Intel Xeon)."]}